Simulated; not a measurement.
{"formula": "Ca6MgZn2", "space_group": "Immm", "property": "relaxed structure and formation energy", "method": {"name": "r²SCAN", "program": "dft", "known_error": "On alloys and other crystals with few anions or none in our tests, it missed measured formation enthalpies by 0.05 eV per atom and volumes by 1.5% on average. Its competing phases and elements may have used any of our builds. Put on one zero, their energies agreed within 0.13 meV per atom in nine of ten, but about one magnetic run in fifty ended in another state."}, "notes": ["A learned potential took the relaxation's first steps, and DFT finished it. No distortion of lower symmetry was looked for, except any that an order of spins or orbitals brings, so the crystal may be unstable against one.", "The hull is built from a list of measured and predicted phases of these elements, in the same method. Most of those were relaxed by a learned potential and then loosely by DFT, which in a few left the potential's cell as it was.", "The states at the Fermi level are averaged over about 0.1 eV.", "A label such as Ca1 counts that element's sites, in the structure's order.", "The formation energy is relative to fcc Ca, hcp Mg and hcp Zn.", "Our list of phases has no other structure of this formula, so none was compared."], "structure": {"cell": {"a": 10.064, "b": 10.52, "c": 11.174}, "sites": [["Ca", "8l", 0, 0.1976, 0.2458], ["Ca", "8m", 0.3093, 0, 0.3303], ["Ca", "8n", 0.285, 0.1847, 0], ["Mg", "2a", 0, 0, 0], ["Mg", "2c", 0.5, 0.5, 0], ["Zn", "4g", 0, 0.3314, 0], ["Zn", "4j", 0.5, 0, 0.1139]], "relaxed_in": "r²SCAN", "before_relaxation": {"source": "a calculated one from the Alexandria database", "space_group": "Immm", "cell": {"a": 10.233, "b": 10.328, "c": 11.107}, "sites": [["Ca", "8l", 0, 0.2039, 0.243], ["Ca", "8m", 0.2975, 0, 0.3234], ["Ca", "8n", 0.2815, 0.187, 0], ["Mg", "2a", 0, 0, 0], ["Mg", "2c", 0.5, 0.5, 0], ["Zn", "4g", 0, 0.3577, 0], ["Zn", "4j", 0.5, 0, 0.1167]]}}, "values": {"formation_energy_eV_per_atom": -0.129, "energy_above_hull_meV_per_atom": 9, "cohesive_energy_eV_per_atom": 2.03, "band_gap_eV": 0.0, "states_at_fermi_level_per_eV_per_atom": 0.97, "unenhanced_sommerfeld_coefficient_mJ_per_K2_per_mol_of_atoms": 2.28, "density_g_per_cm3": 2.22, "volume_Å3_per_atom": 32.86, "magnetic_order": "none", "dimensions_of_bonding": 3, "is_polar": false, "nearest_neighbours_Å": {"Zn–Zn": 2.54, "Ca–Zn": 3.09, "Ca–Mg": 3.44}, "neighbours": {"Ca1": "2 Zn at 3.09 and 3.55 Å, 2 Mg at 3.44 and 3.52 Å and 8 Ca at 3.78 to 3.97 Å", "Ca2": "3 Zn (1 at 3.09 and 2 at 3.23 Å), 1 Mg at 3.64 Å and 8 Ca at 3.79 to 3.94 Å", "Ca3": "3 Zn (2 at 3.17 and 1 at 3.26 Å), 2 Mg at 3.46 and 3.96 Å and 7 Ca at 3.78 to 3.97 Å", "Mg1": "8 Ca (4 at 3.44 and 4 at 3.46 Å) and 2 Zn at 3.49 Å", "Mg2": "12 Ca (4 at 3.52, 4 at 3.64 and 4 at 3.96 Å) [icosahedron]", "Zn1": "8 Ca (2 at 3.09, 4 at 3.23 and 2 at 3.26 Å) and 1 Mg at 3.49 Å", "Zn2": "1 Zn at 2.54 Å and 8 Ca (2 at 3.09, 4 at 3.17 and 2 at 3.55 Å)"}, "lowest_mixture_of_other_formulas": [{"formula": "Ca4MgZn", "space_group": "F-43m", "share_of_atoms": 0.667, "formation_energy_eV_per_atom": -0.121, "structure_is_by_analogy": true}, {"formula": "Ca2Zn", "space_group": "I4/mmm", "share_of_atoms": 0.333, "formation_energy_eV_per_atom": -0.171, "structure_is_by_analogy": true}], "energy_above_that_mixture_meV_per_atom": 9}, "notes_on_the_results": {"notes": ["No moments survive from a start with parallel spins."]}, "run_times": {"relaxation_and_ground_state": ["The learned potential PET-MAD, first guess at the structure, which DFT may not use (18 atoms): 11 s on 4 vCPUs (Intel Xeon).", "r²SCAN single point, 2 runs (18 atoms): 32 s (72 k-points, light settings) and 57 s (16 k-points, spin-polarised) on 4 vCPUs (Intel Xeon).", "r²SCAN single point, 2 runs (18 atoms): 25 s (192 k-points) and 61 s (72 k-points, spin-polarised, light settings) on 16 vCPUs (Intel Xeon).", "r²SCAN relaxation (18 atoms, 72 k-points, 8 steps): 43 s on 16 vCPUs (Intel Xeon).", "r²SCAN single point with band energies (18 atoms, 96 k-points, bands at 92 k-points): 60 s on 16 vCPUs (Intel Xeon).", "Together these used 57 vCPU-minutes."]}}